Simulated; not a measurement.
{"formula": "Ba4InP4", "space_group": "P4_2/nmc", "property": "surface energy and work function", "of": {"face": "(0 0 1)", "terminations": ["In, with 2 Ba at 1.25 Å beneath it as cut", "2 Ba, with 2 P at 0.17 Å beneath it as cut"]}, "method": {"name": "r²SCAN+rVV10 on a slab", "program": "dft", "known_error": "In our r²SCAN tests, work functions were 0.2 eV too low on average and up to 0.7 (37 faces of 16 crystals), and five elements' mean surface energies within 21% of measurement; compounds' are untested."}, "notes": ["The surface stress is rough: in our test on one face of a metal, it went from 0.8 to 1.9 N/m with the mesh and the thickness.", "The cut breaks 9.3 Ba–P (3.27 to 3.60 Å), 2.3 Ba–In (3.31 Å) and 2.3 In–P (2.58 Å) bonds per nm², for the two new faces together.", "The slab's two sides differ, so its energy and stress are their means, and any pair of numbers is in the order of the terminations.", "The slab is bare and stoichiometric. A learned potential (PET-OMat) chose its cut and starting positions, from which r²SCAN+rVV10 relaxed it, with its middle held. A reconstruction may have been missed, and no other thickness was tried."], "values": {"mean_surface_energy_J_per_m2": 0.66, "work_function_eV": [3.32, 3.72], "mean_tensile_surface_stress_averaged_over_directions_N_per_m": 0.6, "outer_atoms_move_out_from_slab_middle_A": [{"In": -0.2}, {"Ba": -0.07}]}, "structure": {"origin_choice": 2, "cell": {"a": 9.297, "c": 6.829}, "sites": [["Ba", "8g", 0.25, 0.0202, 0.5662], ["In", "2a", 0.75, 0.25, 0.75], ["P", "8g", 0.25, 0.5188, 0.0418]], "relaxed_in": "r²SCAN+rVV10", "starting_structure": "a guess, made by putting other elements into a known structure and scaling its cell", "slab": {"atoms": 36, "thickness_A": 13.7, "surface_cell": {"a": 9.3, "b": 9.3, "gamma": 90.0}}}, "ground_state": {"method": "r²SCAN+rVV10", "program": "dft", "energy_above_hull_meV_per_atom": 117, "magnetic_order": "none"}, "notes_on_the_results": {"notes": ["Another cut of this face gives 0.66 J/m², as the mean of its two sides."]}, "run_times": {"this_property": ["The learned potential PET-OMat, first guess at the structure, which DFT may not use (18 atoms): 11 s on 4 vCPUs (AMD EPYC).", "The learned potential PET-OMat, screening and relaxations of candidate slabs, 3 runs (at most 112 atoms): from 38 s (1 face) to 4.7 min (13 faces) on 16 vCPUs, summing to 6.9 min.", "r²SCAN+rVV10 relaxation in a fixed cell, 4 runs (cell with vacuum): from 32 s (36 atoms, 16 k-points, 6 steps) to 93 s (72 atoms, 8 k-points, 7 steps) on 16 vCPUs, summing to 4.3 min.", "r²SCAN+rVV10 single point, 8 runs: from 20 s (18 atoms, 400 k-points) to 99 s (72 atoms, 18 k-points, cell with vacuum) on 16 vCPUs, summing to 7.0 min.", "Together these used 4.9 vCPU-hours.", "These runs were for 4 cuts of its faces together."]}}